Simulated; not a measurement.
{"formula": "Na4Ga3Si3O12Cl", "space_group": "P-43n", "property": "lattice thermal conductivity", "of": {"temperature_K": 300}, "method": {"name": "the phonons' Boltzmann equation with three-phonon, four-phonon and isotope scattering, and wave-like tunnelling between branches, on forces from r²SCAN", "program": "The DFT code, phono3py 4.13 and FourPhonon 1.3, with our own scripts for the force constants", "known_error": "In our test of r²SCAN near 300 K on 44 crystals that are bonded in three dimensions, it lay typically 13% above single crystals' measured values and 50% above polycrystals', and one in ten was off by a factor of 2."}, "notes": ["The crystal is taken as perfectly ordered, and any mixing of its elements on one kind of site, as in a solid solution, would usually lower the conductivity, and greatly if their masses differ widely.", "The conductivity is a mean over directions, for the perfect lattice as it is at 0 K, whether or not that survives to this temperature.", "The force constants were fitted to the forces in 32 randomly displaced supercells, with Born charges found by perturbation theory with r²SCAN.", "The strongest bonds set the cubic forces' share, which says little of a loosely held atom.", "The carriers' medians are weighted by the heat that each mode carries, and that of the free path needn't be the product of the other two. These medians follow whichever modes still carry the heat, so more scattering can raise them.", "Branches are counted from the lowest at each wavevector.", "The phonons' mesh has 125 wavevectors, and a listed mode's share of the heat is that of all its equivalent wavevectors together. The modes nearest Γ also stand for the longer waves that the mesh misses, so their shares, and those of the lowest frequencies, depend on the mesh.", "Tunnelling between branches is in the conductivity, and is left out of the shares of the heat and of the medians.", "Wavevectors q are in the reciprocal axes of the conventional cell.", "The remaining notes are on the crystal's structure and ground state.", "The gap in r²SCAN is typically 20 to 30% too narrow, by our tests."], "structure": {"cell": {"a": 8.942}, "sites": [["Na", "8e", 0.1731, 0.1731, 0.1731], ["Ga", "6c", 0.25, 0.5, 0], ["Si", "6d", 0.25, 0, 0.5], ["O", "24i", 0.0738, 0.3663, 0.6507], ["Cl", "2a", 0, 0, 0]], "relaxed_in": "r²SCAN", "starting_structure": "a calculated one from the Materials Project"}, "values": {"conductivity_W_per_m_K": 3.9, "isotopically_pure_conductivity_W_per_m_K": 3.9, "conductivity_in_100_nm_grains_W_per_m_K": 2.2, "frequency_below_which_heat_is_carried_in_100_nm_grains_cm-1": {"50%": 48, "90%": 118}, "percent_of_heat_by_the_lowest_three_branches_in_100_nm_grains": 74, "lattice_thermal_diffusivity_mm2_per_s": 2.0, "isochoric_heat_capacity_MJ_per_m3_K": 1.91, "heat_carriers": {"median_free_path_nm": 84, "median_speed_km_per_s": 2.7, "median_lifetime_ps": 23, "percent_of_heat_capacity_that_carries_half_the_heat": 0.47}, "frequency_below_which_heat_is_carried_cm-1": {"50%": 39, "90%": 74}, "percent_of_heat_by_frequency_cm-1": {"0 to 40": 44, "40 to 60": 39, "60 to 80": 8, "80 to 100": 2, "100 to 120": 2, "120 to 140": 2, "over 140": 4}, "percent_of_heat_by_branch": {"1": 37, "2": 30, "3": 18, "4": 3, "5": 3, "6": 0, "7 to 138": 9}, "modes_that_carry_the_most_heat": [{"branch": 1, "at": "q = (1/5, 1/5, 0)", "equivalent_wavevectors": 12, "frequency_cm-1": 27, "speed_km_per_s": 2.5, "lifetime_ps": 61, "percent_of_heat": 9.7}, {"branch": 1, "at": "q = (1/5, 0, 0)", "equivalent_wavevectors": 6, "frequency_cm-1": 23, "speed_km_per_s": 3.1, "lifetime_ps": 68, "percent_of_heat": 9.7}, {"branch": 2, "at": "q = (1/5, 0, 0)", "equivalent_wavevectors": 6, "frequency_cm-1": 23, "speed_km_per_s": 3.1, "lifetime_ps": 68, "percent_of_heat": 9.7}, {"branch": 3, "at": "q = (1/5, 0, 0)", "equivalent_wavevectors": 6, "frequency_cm-1": 41, "speed_km_per_s": 5.3, "lifetime_ps": 21, "percent_of_heat": 8.7}, {"branch": 2, "at": "q = (1/5, 1/5, 0)", "equivalent_wavevectors": 12, "frequency_cm-1": 34, "speed_km_per_s": 2.9, "lifetime_ps": 36, "percent_of_heat": 7.4}, {"branch": 3, "at": "q = (1/5, 1/5, 0)", "equivalent_wavevectors": 12, "frequency_cm-1": 60, "speed_km_per_s": 5.3, "lifetime_ps": 9.5, "percent_of_heat": 6.7}, {"branch": 1, "at": "q = (2/5, 1/5, 0)", "equivalent_wavevectors": 24, "frequency_cm-1": 45, "speed_km_per_s": 2.5, "lifetime_ps": 26, "percent_of_heat": 6.6}, {"branch": 2, "at": "q = (1/5, 1/5, 1/5)", "equivalent_wavevectors": 8, "frequency_cm-1": 35, "speed_km_per_s": 2.7, "lifetime_ps": 34, "percent_of_heat": 3.6}], "heat_capacity_weighted_anharmonic_linewidth_percent_of_frequency": 2.4, "cubic_forces_at_classical_thermal_displacements_percent_of_harmonic": 15, "four_phonon_percent_of_heat_carrying_phonons_scattering": 13, "tunnelling_percent_of_conductivity": 10}, "ground_state": {"method": "r²SCAN", "program": "dft", "energy_above_hull_meV_per_atom": 0, "magnetic_order": "none"}, "notes_on_the_results": {"notes": ["The conductivity would be 15% higher without four-phonon scattering, and unchanged in the relaxation-time approximation.", "Our own correction for the longest sound waves, which phono3py's mesh samples poorly, gives 20% of the conductivity.", "The grains' walls are taken to scatter every phonon. The conductivity in grains includes 0.40 W/(m K) of tunnelling, which was calculated again with the walls' scattering added to the modes' widths.", "Tunnelling isn't calculated again for the mean values without four-phonon scattering and with one isotope of each element, but is held at 0.40 W/(m K).", "By the fitted force constants, the lowest optical mode at Γ is 76 cm⁻¹, with 42% of its kinetic energy on Cl, 33% on Na, 13% on O and 12% on Ga; and the lowest mode of the waves that double the cell, at M, is 52 cm⁻¹, with 32% of its kinetic energy on O, 21% on Ga, 19% on Cl, 17% on Na and 11% on Si. A mode can be low because its atoms are heavy, so these shares needn't show which atom is held most loosely.", "A separate calculation of its harmonic spectrum, by frozen waves, found no imaginary mode at its own wavevectors."]}, "run_times": {"this_property": ["Drawing of randomly displaced supercells: 3 s on 4 vCPUs (AMD EPYC).", "r²SCAN single point, 36 runs: from 11 s (138 atoms, 1 k-point) to 61 s (230 atoms, 4 k-points) on 16 vCPUs (AMD EPYC), summing to 15 min.", "r²SCAN DFPT permittivity and Born charges with their ground state (46 atoms, 3×3×3 k-mesh, further k-points of its own for the field's response): 26 s on 16 vCPUs (AMD EPYC).", "phono3py and FourPhonon, phonon Boltzmann transport with three-phonon scattering and randomly sampled four-phonon processes, after a fit of force constants to given forces (46 atoms, 125 three-phonon q-points): 3.3 min on 16 vCPUs (AMD EPYC).", "Together these used 4.9 vCPU-hours."]}}